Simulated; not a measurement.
{"reaction": "MoF(OH)4 → MoF(OH)3 + OH", "what": "Loss of OH from fluorotetrahydroxomolybdenum as a radical, in the gas", "ligands": {"OH": "hydroxo"}, "about": "Each species is calculated as one uncharged molecule in vacuum, in its lowest form found, whatever its form in a real solid, liquid or vapour. Molecules are chosen to fill series, and some have never been made.", "series": ["Loss of OH from Mo(OH)4Z as a radical, in the gas", "Loss of OH from Mo(OH)ₙF₅₋ₙ as a radical, in the gas"], "method": {"program": "The DFT code, in Gaussian basis sets, with all electrons and scalar relativity (X2C).", "structures": "Shapes, conformers and spins were searched with the learned potential OrbMol-v2. The lowest few of each spin were then relaxed in PBE0-D3(BJ), which also gave the harmonic vibrations. That used x2c-TZVPPall on C and H, and the energies' basis on other atoms.", "energies": "Single points on those structures, each with a search for lower electronic states, in x2c-TZVPPall (quadruple zeta from K on) with added diffuse functions, and with no counterpoise correction. Open shells are unrestricted, and so is a singlet where that lowers it. Each species has the spin that is lowest in ωB97M-V, which is the main method. ωB97M(2) is a double hybrid. Its second-order term can fail badly for a partly filled d shell, above all in the first row.", "CCSD(T)": "On restricted Hartree–Fock orbitals, in x2c-TZVPPall, plus MP2's change on going to x2c-QZVPPall with added diffuse functions. Hf to Hg instead have cc-pwCVTZ-PP and cc-pwCVQZ-PP, with core potentials. The valence is correlated, with any shells just under it, and the rest is frozen. It isn't extrapolated to a complete basis.", "thermal_terms": "An ideal gas at 1 bar, of rigid rotors with PBE0-D3(BJ)'s unscaled harmonic vibrations. The entropy of modes under about 100 cm⁻¹ is damped by Grimme's formula. Only one conformer counts, so entropies and free energies of floppy molecules are rough. All the methods share these terms, and the spin–orbit shift.", "charges_and_bond_orders": "Intrinsic charges and spin populations come from the DFT code's own form of intrinsic atomic orbitals, and bond orders are Wiberg–Mayer indices in similar orbitals.", "spin_orbit_coupling": "Its shift is that of self-consistent two-component PBE0, in a triple-zeta basis with spin–orbit core potentials on heavy atoms. A light degenerate radical has its first-order lowering instead, and a free F, Cl or Br atom has its hydride's shift plus that lowering (an atom's from the DFT code's built-in PBE atom)."}, "check_against_measurements": "This reaction counts as unchecked, as the check had too few cases like it. On 30 measured transition metals' bond enthalpies (nearly all to F, Cl or methyl, and none of them to Zr or Hf), ωB97M-V is off by a mean of 18 kJ/mol (4.8%), and passes the marks that were set beforehand.", "check_of_the_search": "Of 139 random reactions that were searched again, with 2.5 times the effort and other random starts, 0 of 263 species and 2 of 32 saddles came out over 4 kJ/mol lower. The largest fall in a barrier was 41 kJ/mol (13%). The reaction enthalpies moved by a mean of 0.1 kJ/mol (0.04%). That leaves out 1 whose repeat hadn't ended.", "products_less_reactants": {"enthalpy_at_298_K_kJ_per_mol": {"ωB97M-V": 330.4, "PBE0-D3(BJ)": 330.8, "r²SCAN-D4": 357.7, "ωB97M(2)": 348.8, "CCSD(T)": 341.1}, "agreement": "The 5 values agree on its sign. They span 27 kJ/mol, or 8% of ωB97M-V's.", "its_parts_kJ_per_mol": {"ωB97M-V electronic energy": 341.7, "spin–orbit shift": -0.9, "PBE0-D3(BJ) zero-point energy": -16.8, "heating to 298 K": 6.3}, "PBE0-D3(BJ)_entropy_at_298_K_J_per_mol_K": 160, "ωB97M-V_Gibbs_energy_at_1_bar_kJ_per_mol": {"298 K": 283, "500 K": 251, "700 K": 220}, "D3(BJ)_dispersion's_part_of_PBE0's_value_kJ_per_mol": 5.3}, "the_broken_bond_in_PBE0-D3(BJ)": {"ligand": "OH", "distances_Å": {"Mo–O": 1.875}, "bond_order": 1.0, "relaxed_force_constant_N_per_m": 407, "ligand's_intrinsic_charge_e": -0.31, "ligand's_Bader_charge_e": -0.49, "electronic_energy_to_part_the_unrelaxed_fragments_kJ_per_mol": 378, "their_relaxation_afterwards_kJ_per_mol": {"the rest": -36, "the ligand": 0}}, "ceilings_on_the_rate": {"method": "A rough ceiling, as no path was searched: the equilibrium constant, times the rate at which the two products would rejoin if every collision of hard spheres 5 Å across did so, and at most kT/h. A barrier to rejoining, a change of spin or the need to line up makes the real rate lower, perhaps by powers of ten. It's the forward rate alone, in the high-pressure limit, so a small molecule at a reactor's pressure can be far slower, and a surface far faster. The rates aren't checked against measurements, and an error of 10 kJ/mol changes one 8-fold at 300 °C. The methods share their entropies, whose error can be tenfold too, and isn't in the spread.", "200 °C": {"log10_of_the_rate_per_s": {"ωB97M-V": -18.2, "PBE0-D3(BJ)": -18.2, "r²SCAN-D4": -21.2, "ωB97M(2)": -20.2, "CCSD(T)": -19.4}, "spread_across_methods_in_powers_of_ten": 3.0, "in_ωB97M-V": {"set_by": "the products' parting", "ΔH_kJ_per_mol": 330, "log10_of_the_prefactor_of_exp(−ΔH/RT)_per_s": 18.3}}, "300 °C": {"log10_of_the_rate_per_s": {"ωB97M-V": -11.9, "PBE0-D3(BJ)": -11.9, "r²SCAN-D4": -14.4, "ωB97M(2)": -13.6, "CCSD(T)": -12.9}, "spread_across_methods_in_powers_of_ten": 2.5, "in_ωB97M-V": {"set_by": "the products' parting", "ΔH_kJ_per_mol": 330, "log10_of_the_prefactor_of_exp(−ΔH/RT)_per_s": 18.2}}, "400 °C": {"log10_of_the_rate_per_s": {"ωB97M-V": -7.5, "PBE0-D3(BJ)": -7.5, "r²SCAN-D4": -9.6, "ωB97M(2)": -8.9, "CCSD(T)": -8.3}, "spread_across_methods_in_powers_of_ten": 2.1, "in_ωB97M-V": {"set_by": "the products' parting", "ΔH_kJ_per_mol": 329, "log10_of_the_prefactor_of_exp(−ΔH/RT)_per_s": 18.0}}}, "species": [{"species": "MoF(OH)4", "name": "fluorotetrahydroxomolybdenum", "formula": "H4FMoO4", "spin": "doublet", "⟨S²⟩_in_ωB97M-V": 0.753, "starts_relaxed": {"by the learned potential": 44, "by DFT, until clearly higher": 4}, "in_PBE0-D3(BJ)": {"bonds_to_the_centre": [{"ligand": "F", "count": 1, "distances_Å": {"Mo–F": 1.947}, "bond_order": 0.54, "relaxed_force_constant_N_per_m": 273, "ligand's_intrinsic_charge_e": -0.61}, {"ligand": "OH", "count": 2, "distances_Å": {"Mo–O": 1.857}, "bond_order": 0.97, "relaxed_force_constant_N_per_m": 380, "ligand's_intrinsic_charge_e": -0.32}, {"ligand": "OH", "count": 2, "distances_Å": {"Mo–O": 1.872}, "bond_order": 0.95, "relaxed_force_constant_N_per_m": 399, "ligand's_intrinsic_charge_e": -0.34}], "angles_degrees": {"F–Mo–O": [86, 87, 178], "O–Mo–O": [92, 94, 95, 116, 126]}, "centre's_charge_e": {"intrinsic": 1.9, "Bader": 2.68}, "centre's_intrinsic_spin_population": 0.92, "dipole_moment_D": 1.12, "highest_filled_level_eV": -6.74, "orbital_gap_eV": 3.42, "zero_point_energy_kJ_per_mol": 149.9, "entropy_at_298_K_J_per_mol_K": 385, "strongest_harmonic_infrared_bands_[cm⁻¹,km/mol]": [[472, 203], [679, 189], [713, 574], [748, 248], [3844, 272]], "atoms_Å": "Mo 0.000 0.000 0.000; F -1.793 -0.684 0.328; O -0.663 1.657 0.513; H -1.547 1.631 0.894; O -0.279 -0.491 -1.785; H -1.151 -0.886 -1.908; O 1.716 0.645 -0.394; H 2.039 0.583 -1.299; O 0.602 -1.336 1.141; H -0.095 -1.798 1.619"}}, {"species": "MoF(OH)3", "name": "fluorotrihydroxomolybdenum", "formula": "H3FMoO3", "spin": "triplet", "⟨S²⟩_in_ωB97M-V": 2.006, "spins_tried": ["singlet", "triplet"], "electronic_energies_of_other_low_spins_over_this_one_kJ_per_mol": {"broken-symmetry singlet (a mixture of spins, with ⟨S²⟩ = 1.00 in ωB97M-V)": {"ωB97M-V": 36.7, "PBE0-D3(BJ)": 38.3, "r²SCAN-D4": 40.9, "ωB97M(2)": 37.5}}, "starts_relaxed": {"by the learned potential": 66, "by DFT, until clearly higher": 14}, "in_PBE0-D3(BJ)": {"bonds_to_the_centre": [{"ligand": "F", "count": 1, "distances_Å": {"Mo–F": 1.898}, "bond_order": 0.74, "relaxed_force_constant_N_per_m": 378, "ligand's_intrinsic_charge_e": -0.54}, {"ligand": "OH", "count": 3, "distances_Å": {"Mo–O": 1.88}, "bond_order": 0.93, "relaxed_force_constant_N_per_m": 391, "ligand's_intrinsic_charge_e": -0.39}], "angles_degrees": {"F–Mo–O": [97], "O–Mo–O": [118]}, "centre's_charge_e": {"intrinsic": 1.71, "Bader": 2.32}, "centre's_intrinsic_spin_population": 1.84, "dipole_moment_D": 0.54, "highest_filled_level_eV": -6.49, "orbital_gap_eV": 4.71, "zero_point_energy_kJ_per_mol": 110.6, "entropy_at_298_K_J_per_mol_K": 362, "strongest_harmonic_infrared_bands_[cm⁻¹,km/mol]": [[451, 295], [706, 669], [751, 79], [778, 96], [3833, 261]], "atoms_Å": "Mo 0.000 0.000 0.000; F 1.771 0.503 -0.462; O 0.352 -0.536 1.767; H 1.253 -0.478 2.100; O -0.807 1.674 -0.283; H -0.261 2.409 -0.580; O -0.226 -1.331 -1.308; H 0.498 -1.513 -1.915"}}, {"species": "OH", "name": "hydroxyl radical", "formula": "HO", "smiles": "[OH]", "spin": "doublet", "⟨S²⟩_in_ωB97M-V": 0.753}], "run_times": ["search over shapes, conformers and spins, with the learned potential OrbMol-v2, 3 runs (2 to 10 atoms): 14 to 94 s each on 4 vCPUs (AMD EPYC, Intel Xeon).", "PBE0-D3(BJ) relaxations and vibrations, in the DFT code, 3 runs (2 to 10 atoms): 5 to 2,713 s each on 4 vCPUs (AMD EPYC).", "single points in four functionals, with PBE0's charges and bond orders, in the DFT code, 4 runs (2 to 10 atoms): 8 to 166 s each on 4 vCPUs (AMD EPYC).", "PBE0 single points without and with spin–orbit coupling, in the DFT code, 3 runs (2 to 10 atoms): 4 to 55 s each on 4 vCPUs (AMD EPYC).", "CCSD(T) in a triple-zeta basis, and MP2 in a quadruple-zeta one, in the DFT code (10 atoms): 460 s on 16 vCPUs (AMD EPYC).", "CCSD(T) in a triple-zeta basis, and MP2 in a quadruple-zeta one, in the DFT code (8 atoms): 323 s on 8 vCPUs (AMD EPYC).", "CCSD(T) in a triple-zeta basis, and MP2 in a quadruple-zeta one, in the DFT code (2 atoms): 3 s on 4 vCPUs (AMD EPYC).", "PBE0-D3(BJ) single points of the two unrelaxed fragments, in the DFT code (8 atoms): 12 s on 4 vCPUs (AMD EPYC)."]}